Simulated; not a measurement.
{"formula": "YPt", "space_group": "Pnma", "property": "relaxed structure and ground state", "method": {"name": "PBE", "program": "dft", "in_general": "The crystal is relaxed with density functional theory in a plane-wave PAW code, using PBE, a GGA functional, with spin. DFT starts from a learned potential's guess (PET-MAD or PET-OMat) where that lies near the starting structure, and from the starting structure too where the guess goes far. A few collinear magnetic orders are tried wherever a moment survives, and the relaxation keeps the starting symmetry unless such an order lowers it. All this is at 0 K, for perfectly ordered crystals, without zero-point energy, spin–orbit coupling, a Hubbard U or long-range dispersion forces."}, "values": {"volume_Å3_per_atom": 22.36, "density_g_per_cm3": 10.55, "formation_energy_eV_per_atom": -1.263, "band_gap_eV": 0.0, "magnetic_order": "none"}, "structure": {"cell": {"a": 7.078, "b": 4.524, "c": 5.586}, "sites": [["Y", "4c", 0.182, 0.25, 0.1408], ["Pt", "4c", 0.043, 0.25, 0.6539]], "relaxed_in": "PBE", "starting_structure": "a calculated one from the Materials Project", "before_relaxation": {"space_group": "Pnma", "cell": {"a": 7.046, "b": 4.514, "c": 5.552}, "sites": [["Y", "4c", 0.182, 0.25, 0.1396], ["Pt", "4c", 0.0428, 0.25, 0.6529]]}}, "notes_on_the_results": {"notes": ["Relaxed YPt: space group Pnma, 8 atoms in the primitive cell, 22.36 Å³ per atom, 10.55 g/cm³", "Neighbours: Y has 7 Pt at 2.89 to 3.04 Å. Pt has 7 Y at 2.89 to 3.04 Å and 2 Pt at 2.91 Å. The shortest Y–Y distance is 3.72 Å.", "Formation energy: −1.263 eV per atom, from hcp Y (space group P6_3/mmc) and fcc Pt (space group Fm-3m).", "Magnetism: no moments. No lower state came from starting with parallel spins.", "Band gap (PBE): none, so it is a metal. The density of states at the Fermi level, averaged over about 0.1 eV, is 0.59 per eV per atom."]}, "run_times": {"this_calculation": ["PBE single point, 5 runs (8 atoms): from 5 s (48 k-points, spin-polarised) to 9 s (480 k-points) on 4 vCPUs (AMD EPYC), summing to 34 s.", "PBE relaxation (8 atoms, 224 k-points, 5 steps): 11 s on 4 vCPUs (AMD EPYC).", "PBE single point with band energies (8 atoms, 240 k-points, bands at 230 k-points): 14 s on 4 vCPUs (AMD EPYC).", "Together these used 3.9 vCPU-minutes."]}}